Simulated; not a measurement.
{"series": "A metal's adatom takes a ligand from the terrace and desorbs (the metal and its face: Mo on Mo(110); the element that it takes: Cl; its other ligands, which are O atoms: 1; the atoms of that element on the cell's terrace: 6)", "what_changes": "the atoms of that element that it already has", "about": "These values are gathered from the members' own records, and the series may have further members that aren't given here. A pair of members is compared in the methods that have both. The methods disagree on it if two put it in opposite orders, each by more than any stated margin, and it's otherwise too close to tell if one is within that margin. Signs are counted likewise. A percentage is null where the mean size is within the margin. Agreement between methods doesn't show that they're right.", "quantities": [{"quantity": "the barrier to the ligand's uptake, from the lowest earlier minimum, in eV", "methods_and_checks": ["Plane-wave PAW DFT on slabs in the DFT code, with no zero-point terms. A learned potential proposed the structures, r²SCAN+rVV10 converged them, and any other method is a single point on those. This sort of step hasn't been checked against measurements. In a related check of 14 measured bonds of H, O, Cl and I atoms to metals, r²SCAN+rVV10 overbound by a mean 12% (28% in the four with a halogen), where RPBE erred by 5%. RPBE has no dispersion term, so can put a state that dispersion binds, as it does a large adsorbed molecule, far too high. The methods' agreement is therefore also counted without it. Each member's path starts from just one arrangement. So a difference of several tenths of an eV, or as much as a barrier itself, may only reflect the side from which the ligand comes, or a missed path."], "members": [{"member": "1", "note": "Its own record lists a doubt. It counts from a form of the surface 0.13 eV below the prepared one. One of its adsorbed product's ligands still sits in a hollow of the terrace. Its path ends 0.16 eV above the lowest adsorbed product found. ", "r²SCAN+rVV10": 0.49, "rev-vdW-DF2": 0.37, "RPBE": 0.26}, {"member": "2", "note": "Its own record lists a doubt. Its saddle is very loose, or another motion's. One of its adsorbed product's ligands still sits in a hollow of the terrace. Its path ends 0.39 eV above the lowest adsorbed product found.", "r²SCAN+rVV10": 0.4, "rev-vdW-DF2": 0.38, "RPBE": 0.6}, {"member": "3", "note": "Its own record lists a doubt. Its saddle is very loose, or another motion's. One of its adsorbed product's ligands still sits in a hollow of the terrace. At the barrier's saddle another adsorbed Cl moves most. Its path ends 0.46 eV above the lowest adsorbed product found.", "r²SCAN+rVV10": 0.89, "rev-vdW-DF2": 0.84, "RPBE": 0.65}], "agreement": {"margin": 0.03, "all methods but RPBE": {"on_each_member's_sign": {"agree": 3, "disagree": 0}, "on_each_pair's_order": {"agree": 2, "disagree": 0, "too_close_to_tell": 1}}, "all methods": {"on_each_member's_sign": {"agree": 3, "disagree": 0}, "on_each_pair's_order": {"agree": 2, "disagree": 1}}, "rev-vdW-DF2 against r²SCAN+rVV10": {"on_each_member's_sign": {"agree": 3, "disagree": 0}, "on_each_pair's_order": {"agree": 2, "disagree": 0, "too_close_to_tell": 1}, "mean_difference": -0.0633, "mean_absolute_difference_as_percent_of_the_mean_size": 10.7, "mean_absolute_difference_in_changes_between_members_as_percent_of_their_mean_size": 20.4}, "RPBE against r²SCAN+rVV10": {"on_each_member's_sign": {"agree": 3, "disagree": 0}, "on_each_pair's_order": {"agree": 2, "disagree": 1}, "mean_difference": -0.09, "mean_absolute_difference_as_percent_of_the_mean_size": 37.6, "mean_absolute_difference_in_changes_between_members_as_percent_of_their_mean_size": 89.8}}}, {"quantity": "the reaction energy of the ligand's uptake, to the lowest adsorbed product found, in eV", "methods_and_checks": ["Plane-wave PAW DFT on slabs in the DFT code, with no zero-point terms. A learned potential proposed the structures, r²SCAN+rVV10 converged them, and any other method is a single point on those. This sort of step hasn't been checked against measurements. In a related check of 14 measured bonds of H, O, Cl and I atoms to metals, r²SCAN+rVV10 overbound by a mean 12% (28% in the four with a halogen), where RPBE erred by 5%. RPBE has no dispersion term, so can put a state that dispersion binds, as it does a large adsorbed molecule, far too high. The methods' agreement is therefore also counted without it."], "members": [{"member": "1", "note": "Its own record lists a doubt. It counts from a form of the surface 0.13 eV below the prepared one. One of its adsorbed product's ligands still sits in a hollow of the terrace.", "r²SCAN+rVV10": 0.22, "rev-vdW-DF2": 0.17, "RPBE": 0.08}, {"member": "2", "note": "Its own record lists a doubt. One of its adsorbed product's ligands still sits in a hollow of the terrace.", "r²SCAN+rVV10": -0.17}, {"member": "3", "note": "Its own record lists a doubt. One of its adsorbed product's ligands still sits in a hollow of the terrace.", "r²SCAN+rVV10": 0.36, "rev-vdW-DF2": 0.26, "RPBE": 0.06}]}, {"quantity": "the desorption energy of the lowest adsorbed product found, in eV", "methods_and_checks": ["Plane-wave PAW DFT on slabs in the DFT code, with no zero-point terms. A learned potential proposed the structures, r²SCAN+rVV10 converged them, and any other method is a single point on those. This sort of step hasn't been checked against measurements. In a related check of 14 measured bonds of H, O, Cl and I atoms to metals, r²SCAN+rVV10 overbound by a mean 12% (28% in the four with a halogen), where RPBE erred by 5%. RPBE has no dispersion term, so can put a state that dispersion binds, as it does a large adsorbed molecule, far too high. The methods' agreement is therefore also counted without it."], "members": [{"member": "1", "note": "Its own record lists a doubt. One of its adsorbed product's ligands still sits in a hollow of the terrace.", "r²SCAN+rVV10": 4.87, "rev-vdW-DF2": 4.67, "RPBE": 2.67}, {"member": "2", "note": "Its own record lists a doubt. One of its adsorbed product's ligands still sits in a hollow of the terrace.", "r²SCAN+rVV10": 5.2, "rev-vdW-DF2": 4.79, "RPBE": 2.42}, {"member": "3", "note": "Its own record lists a doubt. One of its adsorbed product's ligands still sits in a hollow of the terrace.", "r²SCAN+rVV10": 5.99, "rev-vdW-DF2": 5.36, "RPBE": 2.9}], "agreement": {"margin": 0.03, "all methods but RPBE": {"on_each_member's_sign": {"agree": 3, "disagree": 0}, "on_each_pair's_order": {"agree": 3, "disagree": 0}}, "all methods": {"on_each_member's_sign": {"agree": 3, "disagree": 0}, "on_each_pair's_order": {"agree": 2, "disagree": 1}}, "rev-vdW-DF2 against r²SCAN+rVV10": {"on_each_member's_sign": {"agree": 3, "disagree": 0}, "on_each_pair's_order": {"agree": 3, "disagree": 0}, "mean_difference": -0.413, "mean_absolute_difference_as_percent_of_the_mean_size": 7.7, "mean_absolute_difference_in_changes_between_members_as_percent_of_their_mean_size": 38.4}, "RPBE against r²SCAN+rVV10": {"on_each_member's_sign": {"agree": 3, "disagree": 0}, "on_each_pair's_order": {"agree": 2, "disagree": 1}, "mean_difference": -2.69, "mean_absolute_difference_as_percent_of_the_mean_size": 50.2, "mean_absolute_difference_in_changes_between_members_as_percent_of_their_mean_size": 79.5}}}, {"quantity": "the reaction energy, to the product in the gas, in eV", "methods_and_checks": ["Plane-wave PAW DFT on slabs in the DFT code, with no zero-point terms. A learned potential proposed the structures, r²SCAN+rVV10 converged them, and any other method is a single point on those. This sort of step hasn't been checked against measurements. In a related check of 14 measured bonds of H, O, Cl and I atoms to metals, r²SCAN+rVV10 overbound by a mean 12% (28% in the four with a halogen), where RPBE erred by 5%. RPBE has no dispersion term, so can put a state that dispersion binds, as it does a large adsorbed molecule, far too high. The methods' agreement is therefore also counted without it."], "members": [{"member": "1", "note": "Its own record lists a doubt. It counts from a form of the surface 0.13 eV below the prepared one. One of its adsorbed product's ligands still sits in a hollow of the terrace.", "r²SCAN+rVV10": 5.08, "rev-vdW-DF2": 4.85, "RPBE": 2.75}, {"member": "2", "note": "Its own record lists a doubt. One of its adsorbed product's ligands still sits in a hollow of the terrace.", "r²SCAN+rVV10": 5.03, "rev-vdW-DF2": 4.68, "RPBE": 2.53}, {"member": "3", "note": "Its own record lists a doubt. One of its adsorbed product's ligands still sits in a hollow of the terrace.", "r²SCAN+rVV10": 6.34, "rev-vdW-DF2": 5.63, "RPBE": 2.96}], "agreement": {"margin": 0.03, "all methods but RPBE": {"on_each_member's_sign": {"agree": 3, "disagree": 0}, "on_each_pair's_order": {"agree": 3, "disagree": 0}}, "all methods": {"on_each_member's_sign": {"agree": 3, "disagree": 0}, "on_each_pair's_order": {"agree": 3, "disagree": 0}}, "rev-vdW-DF2 against r²SCAN+rVV10": {"on_each_member's_sign": {"agree": 3, "disagree": 0}, "on_each_pair's_order": {"agree": 3, "disagree": 0}, "mean_difference": -0.43, "mean_absolute_difference_as_percent_of_the_mean_size": 7.8, "mean_absolute_difference_in_changes_between_members_as_percent_of_their_mean_size": 36.6}, "RPBE against r²SCAN+rVV10": {"on_each_member's_sign": {"agree": 3, "disagree": 0}, "on_each_pair's_order": {"agree": 3, "disagree": 0}, "mean_difference": -2.74, "mean_absolute_difference_as_percent_of_the_mean_size": 49.9, "mean_absolute_difference_in_changes_between_members_as_percent_of_their_mean_size": 80.2}}}]}